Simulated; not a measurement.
{"formula": "SrLaMnTiO6", "space_group": "Pc", "property": "altermagnetism and spin splitting", "method": {"name": "r²SCAN+U (U = 1.7 eV on Mn and 1.4 eV on Ti)", "program": "dft", "known_error": "Its classing of a given order agreed with a second analysis for all 137 antiferromagnets in our tests, so it is as sure as the calculated order and structure."}, "notes": ["The remaining notes are on the crystal's structure and ground state.", "In our tests on oxides, the gap in r²SCAN with a U missed measured ones by 0.5 eV on average, and was about as often too wide as too narrow.", "r²SCAN+U can choose the wrong magnetic order, or give one to a crystal that really has none."], "caution": "Some of these results are doubtful; see the notes after them.", "structure": {"cell": {"a": 5.631, "b": 5.613, "c": 9.433, "beta": 126.07}, "sites": [["Sr", "2a", 0, 0.2352, 0], ["La", "2a", 0.4915, 0.273, 0.4995], ["Mn", "2a", 0.7462, 0.248, 0.2494], ["Ti", "2a", 0.2487, 0.2473, 0.7504], ["O", "2a", 0.0248, 0.4769, 0.7806], ["O", "2a", 0.0687, 0.0195, 0.2842], ["O", "2a", 0.4455, 0.5083, 0.7178], ["O", "2a", 0.4816, 0.033, 0.7139], ["O", "2a", 0.5598, 0.2599, 0.0049], ["O", "2a", 0.9247, 0.2425, 0.4939]], "relaxed_in": "r²SCAN+U (U = 1.7 eV on Mn and 1.4 eV on Ti)", "starting_structure": "a calculated one from the Materials Project"}, "values": {"is_altermagnet": false, "largest_spin_moment_within_a_sphere_μB": 3.27, "best_other_order_less_best_altermagnet_meV_per_magnetic_atom": -0.4}, "ground_state": {"method": "r²SCAN+U", "program": "dft", "energy_above_hull_meV_per_atom": 29, "magnetic_order": "antiferromagnetic"}, "notes_on_the_results": {"notes": ["In the calculated order, spins are parallel out to 5.48 Å, and opposed in all of the Mn–Mn pairs at 5.50 Å and in all at 5.52 Å. The real crystal's pattern can be another.", "It isn't an altermagnet, since a translation takes one spin's atoms to the other's, which makes the two spins' bands the same at every k-point. Of the orders that were searched, the best altermagnet lies within 1 meV per Mn of it, which is too close to rank.", "The remaining notes are on the crystal's structure and ground state.", "Another structure of this formula, one from the Materials Project in space group P2/c, lies 19 meV per atom below the crystal."]}}